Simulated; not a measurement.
{"fragment": "CHCCH", "formula": "C3H2", "face": "W(110)", "about": "Part of a network of reactions for the thermal atomic layer deposition of W on itself. The slab was cut from the crystal at rev-vdW-DF2's lattice (a = 3.172 Å), and is 6.7 Å thick, with its lowest 50% of atoms held. In rev-vdW-DF2's tests of this slab with Cl, CO and an adatom, a finer k-mesh than the energies' moved an energy of adsorption by up to 0.04 eV (2.1%), a wider cell (where the site was the same) by 0.010 eV (0.5%), and more held layers by 0.02 eV (0.8%), where the percentages are of those energies' mean size.", "method": "Plane-wave PAW DFT. rev-vdW-DF2 made the structures and vibrations, from starts that learned potentials proposed, and r²SCAN+rVV10, optB88-vdW and RPBE are single points on those structures. optB88-vdW is close kin to rev-vdW-DF2, so their agreement shows little, and RPBE has no dispersion, so it binds large fragments too weakly. A star marks what is adsorbed. Each fragment is alone in its cell on a clean face, where a film that grows is crowded and rough. Energies are electronic, with no zero-point energy unless they say so. The slab is W64, with its lowest 32 atoms held, in a cell of 1.14 nm² by 22.5 Å, with a dipole correction. Its k-mesh is 3×3 for structures and 3×3 for energies, which are extrapolated from a Gaussian smearing of 0.2 eV. Each energy had a search for lower electronic states. rev-vdW-DF2's also tested for a magnet, and the other methods have spin only where it found one. Free molecules and solids were relaxed in rev-vdW-DF2 too, in cells and meshes of their own, and each method has one cutoff for them and the slab. Atoms count as bonded within 1.22 times the sum of their covalent radii plus 0.1 Å, and hollows of different stacking aren't told apart. Wavenumbers are with the slab held still, so by the reduced mass the stretch of a bond to one of its atoms is too low, by up to about half where that atom is much the lighter.", "search": "The learned potential PET-MAD relaxed 112 starts, which were made by docking it at random sites. It then tried 64 changes to the lowest. Another learned potential relaxed 144 more starts. DFT relaxed 2 of the proposed structures.", "known_errors": ["Against 9 binding energies of H, O and small molecules on Ru, Rh and Ir, derived from measurements, the mean absolute error was 0.33 eV (29% of the mean size) in rev-vdW-DF2, 0.49 (43%) in r²SCAN+rVV10, 0.33 (29%) in optB88-vdW and 0.29 (25%) in RPBE. In rev-vdW-DF2, all of them were too strong. RPBE's error is mostly that of NH₃ and two alkanes, which it binds too weakly or not at all. In rev-vdW-DF2, 7 differences between them of over 0.2 eV (0.61 on average) were 25% off, and 100% had the right sign. So rev-vdW-DF2 missed our pass mark (0.2 eV and 25%, with differences under 50% off and 85% right in sign). Trends between faces are barely tested. No measured case had a halogen, a precursor or a large ligand, or was on Mo or a compound.", "A random 75 early fragments were searched again, about three times as hard and from another seed. In rev-vdW-DF2 that found a state over 0.1 eV lower (3% of a mean formation energy) in 6 of them, by at most 0.8 eV. The larger ones among them had had about 50 to 65 starts on PET-MAD, where later ones have 112."], "formation_energy_eV": {"reaction": "3 CH4(g) → CHCCH* + 5 H2(g)", "rev-vdW-DF2": 1.76, "r²SCAN+rVV10": 1.84, "optB88-vdW": 1.96, "RPBE": 2.8, "range": "1.04 eV, 50% of their mean size (0.20 eV without RPBE)", "signs": "agree"}, "in_rev-vdW-DF2": {"bonded": "C to 3 W (×3)", "bonds_to_the_slab_Å": {"C1–W(s)": [2.19, 2.28, 2.31], "C3–W(s)": [2.14, 2.14, 2.28], "C4–W(s)": [2.22, 2.25, 2.34]}, "own_bonds_Å": {"C1–H2": 1.1, "C1–C3": 1.45, "C3–C4": 1.48, "C4–H5": 1.1}, "bader_charge_e": -1.81, "bader_charges_e": {"C1": -0.64, "H2": 0.07, "C3": -0.65, "C4": -0.66, "H5": 0.08}, "work_function_eV": {"clean": 5.02, "with_it": 4.69}, "d_band_centre_of_the_bonded_atoms_when_clean_eV": 0.0, "largest_move_of_a_slab_atom_Å": 0.14, "wavenumbers_cm-1": "245 309 355 412 460 498 533 707 728 815 909 1033 1161 2957 2983", "poses_and_their_eV_above_it_on_the_structures_mesh": [["C to 3 W (×3)", 0.0], ["C to 2 W; C to 3 W (×2)", 0.5]], "structure_Å": "C1 0.00 0.00 1.56; H2 -0.42 0.14 2.56; C3 1.07 -0.97 1.39; C4 1.08 -2.44 1.53; H5 1.04 -2.89 2.54; W(s) -0.43 -1.69 0.05; W(s) -1.25 0.97 0.05; W(s) 1.52 0.86 0.09; W(s) 2.55 -1.72 0.04; W(s) 0.65 -4.21 0.07"}, "run_times": ["a search for a fragment's poses with the learned potential PET-MAD (69 atoms): 399 s on 16 vCPUs (Intel Xeon).", "relaxations with a learned potential, and not DFT (69 atoms): 16 s on one shared H100.", "rev-vdW-DF2 relaxation of a slab, 3 runs (64 to 69 atoms): 78 to 235 s each on 16 vCPUs (Intel Xeon).", "rev-vdW-DF2 single point on a slab, with a search for lower electronic states, 3 runs (64 to 69 atoms): 35 to 337 s each on 16 vCPUs (AMD EPYC).", "r²SCAN+rVV10 single point on a slab, with a search for lower electronic states, 2 runs (64 to 69 atoms): 196 to 302 s each on 16 vCPUs (Intel Xeon).", "optB88-vdW single point on a slab, with a search for lower electronic states, 2 runs (64 to 69 atoms): 69 to 75 s each on 16 vCPUs (AMD EPYC).", "RPBE single point on a slab, with a search for lower electronic states, 2 runs (64 to 69 atoms): 36 to 128 s each on 16 vCPUs (AMD EPYC, Intel Xeon).", "rev-vdW-DF2 force constants of an adsorbate by finite differences in the DFT code (69 atoms): 922 s on 16 vCPUs (AMD EPYC)."]}